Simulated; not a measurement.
{"material": "amorphous As₂₀Te₆₀S₁₃Se₇", "nominal_atomic_percent": {"As": 20.0, "S": 13.0, "Se": 7.0, "Te": 60.0}, "how_its_cells_were_made": "A learned potential (a NEP) cooled 6 melts of about 100 atoms (starting temperature 1200 K) at 0.7 K/ps, under 0.3 GPa, and another, PET-MAD, annealed them. VASP, in r²SCAN+rVV10 without spin, then relaxed each glass's atoms and volume at 0 K. The melts were cooled under a load, which was chosen to bring six trial glasses near their measured densities. So fast a quench leaves more disorder than a real glass has, and the composition may really crystallise or unmix.", "cell": "Number 3 of 6. One cell's values scatter about the glass's.", "atoms_in_the_cell": {"As": 20, "S": 13, "Se": 7, "Te": 60}, "structure": {"method": "A learned potential's quench, last relaxed in r²SCAN+rVV10 by our DFT code.", "cubic_cell_side_angstrom": 14.883, "positions_angstrom": {"As": [[11.06, 1.88, 8.27], [5.74, 8.48, 3.13], [4.15, 8.45, 13.17], [11.63, 13.69, 1.32], [1.31, 13.78, 5.15], [13.44, 0.35, 12.51], [7.5, 8.41, 14.85], [10.47, 13.23, 7.98], [3.66, 6.3, 8.31], [11.43, 8.45, 13.5], [12.95, 2.97, 4.37], [14.88, 1.45, 1.82], [0.23, 3.47, 11.93], [2.04, 6.31, 5.07], [11.28, 8.21, 2.63], [8.71, 6.55, 4.38], [2.28, 8.88, 3.15], [11.53, 3.38, 12.94], [2.71, 10.92, 6.82], [4.12, 9.78, 9.44]], "S": [[3.33, 12.78, 5.69], [14.66, 1.54, 4.11], [1.1, 8.43, 5.04], [4.02, 6.73, 6.1], [9.28, 7.03, 2.26], [4.2, 9.91, 3.95], [1.81, 0.13, 1.84], [2.55, 8.14, 9.09], [2.96, 6.7, 3.0], [0.5, 1.5, 13.05], [11.43, 1.68, 3.27], [9.53, 0.27, 8.74], [4.84, 10.23, 7.35]], "Se": [[12.11, 9.8, 7.72], [6.67, 10.06, 1.55], [13.56, 4.66, 13.37], [11.98, 1.35, 14.14], [13.54, 4.6, 2.69], [12.61, 0.69, 6.84], [2.47, 11.6, 9.17]], "Te": [[7.4, 8.73, 5.19], [13.51, 4.68, 7.8], [13.67, 10.19, 11.6], [5.84, 6.24, 11.45], [14.49, 12.28, 6.5], [1.18, 3.73, 7.38], [12.45, 6.61, 4.45], [1.39, 3.74, 1.64], [12.91, 1.98, 10.35], [0.75, 9.07, 0.27], [13.88, 6.67, 9.69], [0.74, 12.85, 2.66], [5.24, 1.77, 2.52], [2.41, 4.69, 12.95], [7.09, 4.27, 6.42], [3.45, 12.65, 13.38], [5.39, 14.16, 9.9], [8.37, 1.05, 0.8], [12.33, 11.91, 14.41], [11.92, 12.52, 3.77], [12.73, 7.28, 0.62], [13.95, 14.18, 8.58], [4.67, 2.26, 6.61], [8.21, 11.92, 8.04], [13.7, 10.46, 3.57], [6.51, 9.53, 12.67], [0.6, 12.26, 11.59], [10.82, 7.98, 6.44], [8.05, 12.81, 5.36], [11.44, 12.63, 10.39], [9.46, 7.93, 10.19], [10.05, 5.68, 8.6], [3.57, 0.25, 11.69], [9.06, 11.47, 11.26], [6.14, 7.06, 8.79], [4.6, 3.76, 10.92], [5.01, 13.87, 2.6], [3.55, 2.9, 0.04], [9.13, 3.71, 10.4], [3.37, 10.19, 0.18], [14.86, 13.13, 14.3], [5.66, 13.56, 14.82], [7.43, 13.68, 11.94], [0.46, 8.2, 12.58], [14.42, 8.75, 7.98], [3.04, 0.23, 7.78], [9.04, 13.32, 1.32], [8.78, 2.1, 5.85], [1.81, 1.96, 9.53], [10.37, 4.52, 0.26], [4.9, 6.63, 14.83], [9.7, 6.62, 12.65], [8.01, 1.63, 12.93], [9.49, 3.17, 3.36], [7.73, 4.08, 14.35], [9.59, 10.85, 4.22], [6.67, 5.03, 3.69], [3.24, 2.83, 4.17], [6.8, 2.73, 9.22], [9.81, 9.88, 0.09]]}}, "density": {"method": "The volume that VASP's r²SCAN+rVV10 gave after the learned potential's quench.", "known_error": "It was about 4% under the measured density in 32 chalcogenide glasses and films.", "g_per_cm3": 5.1}, "thermal_conductivity": {"method": "Calculated by the harmonic theory of Allen and Feldman, in r²SCAN+rVV10 without spin, by our plane-wave PAW DFT code. That relaxed the cell's atoms again at its volume, to 0.003 eV/Å, and found its force constants by perturbation theory, at 300 eV and Γ. They were interpolated to 4×4×4 wavevectors. The long-ranged forces of the Born charges are left out in this cell, where the filled and empty levels at that k-point, which may be a defect's, lie within 0.5 eV, and the levels there are smeared by 0.05 eV. A mode's diffusivity sums its couplings to the others by the heat flux, and we gave that sum's delta function a Gaussian's standard deviation of 0.29 meV, which is four spacings of the lower half of the modes. The modes have Bose–Einstein statistics, and the structure is frozen at every temperature. Anharmonicity, the long free paths of sound waves, any electrons' heat and a film's interfaces are left out.", "known_error": "It usually reads low, and it failed its check on changes. For about 35 chalcogenide glasses and films at room temperature, it gave a median of about 0.75 of the measured value, and 0.6 to 1.15 for eight in ten. Most bulk selenides read about 0.7, as did Ge₂Sb₂Te₅, the best-measured film, while one laboratory's films and two Te-rich glasses mostly read high. It followed the changes among bulk Ge–Ga–Se glasses, but among like tellurides it did worse than assuming none. Other temperatures are unchecked, and many such glasses soften or crystallise below 600 K.", "at_300_k_w_per_m_k": 0.139, "along_x_y_and_z_at_300_k_w_per_m_k": [0.14, 0.128, 0.15], "by_temperature_w_per_m_k": {"100 K": 0.132, "150 K": 0.136, "200 K": 0.138, "250 K": 0.139, "300 K": 0.139, "400 K": 0.14, "500 K": 0.14, "600 K": 0.14}}, "run_times": ["r²SCAN+rVV10 relaxation, perturbation theory and Allen–Feldman sums in our DFT code (100 atoms): 1,099 s on 16 vCPUs (AMD EPYC)."]}